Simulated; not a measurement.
{"formula": "YPd8P2", "space_group": "C2/m", "property": "optical response and colour of a metal", "method": {"name": "r²SCAN", "program": "dft", "known_error": "In our tests on 21 metals, its reflectance near 633 nm missed the measured one by 4 percentage points in the median, but by 19 to 28 in copper, TiN and AuAl₂, and in an earlier test by 38 in VN."}, "notes": ["The spectrum is that of independent particles, without local fields or spin–orbit coupling. The free electrons' damping isn't calculated, but taken as 0.1 eV. The transitions between bands are smeared by 0.1 eV, and their lifetimes, which would smooth peaks and dips, are left out.", "A reflectance is a flat surface's at normal incidence, and the colour is that of its mirror reflection in daylight. They and ε are means over polarisations. The film is free-standing and has that mean ε, and the sunlight is AM1.5G. The sphere is far smaller than the wavelength, and a value for a range is a mean over photon energy.", "The lowest plasmon is taken as the first energy at which ε₁ rises through zero with an ε₂ under 2, or under 5 if that zero is sharp."], "values": {"unscreened_plasma_energy_of_free_electrons_eV": 3.56, "least_unscreened_plasma_energy_over_polarisations_eV": 3.26, "polarisation_of_plasmon_and_onset": "in the direction in which the crystal conducts best", "lowest_plasmon_eV": null, "interband_onset_eV": null, "reflectance_percent": {"450 nm": 55, "550 nm": 57, "633 nm": 62, "650 nm": 62}, "permittivity_at_633_nm": {"ε1": -7.3, "ε2": 19}, "interband_ε2": {"0.5 eV": 68, "0.75 eV": 53, "1 eV": 42, "1.25 eV": 33, "1.5 eV": 28, "2 eV": 18, "3 eV": 10, "5 eV": 5.5}, "plasmonic_quality_−ε1/ε2_at_633_nm": 0.38, "colour_CIELAB": {"L*": 80, "a*": 3, "b*": 3, "C*": 4}, "sunlight_absorbed_by_an_opaque_piece_percent": 38, "daylight_through_a_10_nm_film_percent": 26, "width_of_hyperbolic_range_eV": 0.0, "absorption_of_a_small_sphere_in_water_um2_per_um3": {"400 to 700 nm": 19, "700 to 1350 nm": 4.7}, "mean_interband_ε2_from_800_to_2500_nm": 43}, "structure": {"cell": {"a": 11.799, "b": 4.042, "c": 9.2, "beta": 127.25}, "sites": [["Y", "2a", 0, 0, 0], ["Pd", "4i", 0.0263, 0, 0.3694], ["Pd", "4i", 0.2678, 0, 0.9069], ["Pd", "4i", 0.3199, 0, 0.6496], ["Pd", "4i", 0.3405, 0, 0.3558], ["P", "4i", 0.4413, 0, 0.2079]], "relaxed_in": "r²SCAN", "starting_structure": "a calculated one from the Open Quantum Materials Database"}, "ground_state": {"method": "r²SCAN", "program": "dft", "energy_above_hull_meV_per_atom": 36, "magnetic_order": "none"}, "notes_on_the_results": {"notes": ["The free electrons' plasma energy is 3.56 eV (3.8 perpendicular to the bc plane, 3.6 along b and 3.3 along c). The plasmon is given for light polarised in the direction in which the crystal conducts best. That polarisation's ε₁ first rises through zero at 5.04 eV, but with an ε₂ of 5.7 that is too damped to count as a plasmon. That polarisation has no plasmon up to 24 eV.", "For light polarised in the direction in which the crystal conducts best, the ε₂ of the transitions between bands is already over 1 at 0.3 eV, the lowest energy that is looked at, so no onset is given.", "At 633 nm, depending on the polarisation, the reflectance runs from 58 to 65%, a contrast of 7 points.", "The absorption of a small sphere of it in water has no strong, clear peak between 0.5 and 5 eV, but rises to 74 μm² per μm³ by 5 eV. The sphere's plasmon needs ε₁ near −3.5 and a small ε₂.", "From 6.90 eV to 8 eV, the highest that is looked at, ε₁ is negative for one polarisation and positive for another, and that is the widest of several such stretches. But to count as hyperbolic it has to be larger in size than ε₂ in both, and no such range is 0.05 eV wide. Within that stretch it comes nearest at 7.96 eV, where ε is −0.38 + 3.8i nearly perpendicular to the bc plane and 0.59 + 3.8i along b."]}, "run_times": {"this_property": ["r²SCAN single point with independent-particle optics (11 atoms, 375 k-points, 182 bands, k·p interpolation between the k-points): 73 s on 16 vCPUs (AMD EPYC)."]}}